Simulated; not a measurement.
{"formula": "Ag2CdSnSe4", "space_group": "I-42m", "property": "lattice thermal conductivity", "of": {"temperature_K": 300}, "method": {"name": "harmonic phonons by finite displacements in r²SCAN+rVV10", "program": "Our DFT code for the forces and phonopy 4.13 for the interpolation, with our own scripts for the force constants and sums", "known_error": "In our tests of r²SCAN, 11 of 136 crystals with a measured structure had an imaginary mode, and in 7 crystals whose lowest mode was at 20i to 73i cm⁻¹, VASP's lay within 9 cm⁻¹ of it."}, "notes": ["Wavevectors q are in the reciprocal axes of the conventional cell.", "The values leave out spin–orbit coupling.", "The remaining notes are on the crystal's structure and ground state.", "The ground state's two gaps alone don't show whether spin–orbit coupling has inverted the bands.", "r²SCAN+rVV10 puts Cu's and Ag's filled d levels too high, so such a compound's gap is typically 0.6 to 1.1 eV too narrow, and can close."], "caution": "Some of these results are doubtful; see the notes after them.", "structure": {"cell": {"a": 5.971, "c": 12.358}, "sites": [["Ag", "4d", 0, 0.5, 0.25], ["Cd", "2a", 0, 0, 0], ["Sn", "2b", 0, 0, 0.5], ["Se", "8i", 0.2422, 0.2422, 0.376]], "relaxed_in": "r²SCAN+rVV10", "starting_structure": "a calculated one from the Open Quantum Materials Database"}, "values": {"conductivity_W_per_m_K": null}, "ground_state": {"method": "r²SCAN+rVV10", "program": "our DFT code", "energy_above_hull_meV_per_atom": 14, "magnetic_order": "none"}, "notes_on_the_results": {"notes": ["No conductivity was calculated, since the Boltzmann equation needs every phonon to be real.", "With so small a gap the electrons are smeared by 0.15 eV, as a metal's are, which can put some of them across it.", "There are imaginary modes at 1 of the 4 wavevectors that were calculated. The lowest calculated mode is 13i cm⁻¹ at the zone-boundary point q = (0, 0, 1). It has 71% of its kinetic energy on Ag and 29% on Se. Ag moves furthest. So the crystal would probably distort at 0 K, unless zero-point motion prevents it. Heat can make such a structure stable, which harmonic phonons can't show.", "The remaining notes are on the crystal's structure and ground state.", "Learned potentials relaxed some other structures of this formula and put them higher, and DFT didn't calculate them, so one may still be lower."]}, "run_times": {"this_property": ["Our DFT code, r²SCAN+rVV10 single point (8 atoms, 512 k-points): 76 s on 4 vCPUs (AMD EPYC).", "Our DFT code, r²SCAN+rVV10 single point, 59 runs: from 22 s (8 atoms, 1,024 k-points) to 3.7 min (16 atoms, 512 k-points) on 16 vCPUs (AMD EPYC), summing to 1.8 h.", "phonopy, phonon spectrum and thermal properties from given force constants (8 atoms): 2 s on 4 vCPUs (AMD EPYC).", "phonopy, phonon density of states from given force constants (8 atoms): 2 s on 4 vCPUs (AMD EPYC).", "Together these used 29 vCPU-hours."]}}